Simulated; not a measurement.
{"formula": "CuSe2O5", "space_group": "C2/c", "property": "band gap", "method": {"name": "HSE06, without phonons or spin–orbit coupling", "program": "dft", "known_error": "In our tests on nine magnetic oxides of copper, HSE06's gap was always wider than the measured one, by 1.4 eV on average."}, "notes": ["Whether the gap is direct is judged in the zone of the magnetic cell, which is twice as large as the crystal's primitive cell and folds its bands.", "Excitations within a partly filled d shell can absorb light far below this gap.", "The remaining notes are on the crystal's structure and ground state.", "r²SCAN+rVV10 can choose the wrong magnetic order, or give one to a crystal that really has none."], "values": {"band_gap_eV": 3.68, "gap_type": "indirect", "least_direct_gap_eV": 3.71, "sizes_of_the_largest_moments_within_atomic_spheres_μB": {"Cu": 0.74}}, "measured": ["Measured: ordered moment 0.52 μB (for Cu, at 6 K, by neutron diffraction, on a single crystal).", "Measured: ordered moment 0.52 μB (monoclinic, single crystal, for Cu, 6 K, single-crystal neutron diffraction)."], "structure": {"cell": {"a": 12.25, "b": 4.916, "c": 7.764, "beta": 112.13}, "sites": [["Cu", "4a", 0, 0, 0], ["Se", "8f", 0.1417, 0.4394, 0.3323], ["O", "4e", 0, 0.6198, 0.25], ["O", "8f", 0.1261, 0.2307, 0.1549], ["O", "8f", 0.1268, 0.2298, 0.4937]], "relaxed_in": "r²SCAN+rVV10", "starting_structure": "a measured one from the Crystallography Open Database"}, "ground_state": {"method": "r²SCAN+rVV10", "program": "dft", "energy_above_hull_meV_per_atom": 0, "band_gap_eV": 1.54, "magnetic_order": "antiferromagnetic"}, "run_times": {"this_property": ["HSE06 single point with band energies (32 atoms, 18 k-points, bands at 4 k-points, spin-polarised): 5.6 min on 16 vCPUs (AMD EPYC)."]}}